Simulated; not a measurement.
{"material": "amorphous Zr₀.₉Si₀.₁O₂ on GaN", "family": "amorphous insulators on GaN and silicon carbide", "design": {"channel": "GaN", "host": "Zr", "guest": "Si", "share": 0.1, "nitrogen": 0}, "what": "one periodic stack of amorphous Zr₀.₉Si₀.₁O₂ and GaN(0001), with two interfaces", "formula": "Ga120Zr32H18N120O81Si4", "method": "Quenched from the melt with the learned potential PET-MAD, and partly relaxed in r²SCAN with the channel's inner planes held. The barriers use this stack's line-up, HSE06 edges for the channel, and dielectric-dependent PBE0 edges for the vibrating glass. The channel is two mirrored halves, whose backs are capped with hydrogen and face each other across a gap.", "check_against_measurements": {"summary": "Barriers for holes were compared with 18 photoemission values from three groups, mostly of simple oxides on GaN. A change of insulator within one group's values was 0.63 eV off, against 1.03 eV for predicting no change, but among the metal oxides alone it was hardly better than predicting no change. Barriers for electrons failed the same check (1.6 eV off, no better than no change), and oxynitrides, the interface's own dipole and the other properties are unchecked.", "properties": {"barrier for holes": {"bar": "missed, with an error in a change of 0.63 eV, where 0.5 was allowed and predicting no change gives 1.03", "least_change_taken_as_resolved": "0.65 eV"}}, "failed": {"barrier for electrons": "an error in a change of 1.63 eV, against a bar of 0.50 and 1.60 for predicting no change"}}, "known_limit": "Against 12 measured cases on GaN and SiC, ten of this method's conduction edges were within about 0.8 eV, as often high as low. MgO's was about 3 eV too low, and that of an oxide of Al and Ti 1.5 eV too high. So a change in the barrier for electrons between insulators was no better than predicting none.", "caveats": ["By our own rule, a cell is partly crystallised if its cations' strongest Bragg peak is over half a perfect crystal's. Glassy ones have 0.15 to 0.4 of it, and some lie between.", "The hybrid's gaps of these glasses can miss those of real films by about 2 eV either way. Silica's is 9.9 eV against a measured 8.9 (Afanas'ev and Stesmans, 2000), and MgO's barriers on GaN are 2.3 eV for holes and 0.1 for electrons, against a measured 1.2 and 2.8 (Supardan and colleagues, 2019)."], "against_photoemission": "This very pair wasn't compared. In the check's ZrO₂ on GaN, the insulator's conduction edge over the channel's valence edge is 0.32 eV below one group's measured value, and the barrier for holes is 0.75 eV above one group's measured value. This design may miss by another amount.", "quench_ps": 14.1, "partly_crystallised": false, "strongest_bragg_peak_of_the_cations": 0.359, "barriers_ev": {"electrons": 1.18, "holes": 1.365}, "r2scan_gap_at_one_k_point_ev": 2.405, "largest_force_left_ev_angstrom": 0.105, "structure_from_learned_potential": {"lattice_angstrom": [[9.567, 5.524, 0.0], [-9.567, 5.524, 0.0], [0.0, 0.0, 44.782]], "sites_fractional": [["Ga", 0.0028, 0.5069, 0.6283], ["Ga", 0.1713, 0.8355, 0.6276], ["Ga", 0.0089, 0.0085, 0.6262], ["Ga", 0.1751, 0.3406, 0.6244], ["Ga", 0.3372, 0.6687, 0.625], ["Ga", 0.3375, 0.1693, 0.6253], ["Ga", 0.5052, 0.5068, 0.6276], ["Ga", 0.6741, 0.8364, 0.6263], ["Ga", 0.5046, 0.0032, 0.6256], ["Ga", 0.6701, 0.3389, 0.6261], ["Ga", 0.8372, 0.6731, 0.6279], ["Ga", 0.8372, 0.1708, 0.6262], ["N", 0.1697, 0.6699, 0.6123], ["N", 0.3369, 0.0018, 0.6125], ["N", 0.1719, 0.1701, 0.6108], ["N", 0.3409, 0.5053, 0.6109], ["N", 0.5077, 0.8387, 0.6119], ["N", 0.5019, 0.3373, 0.6127], ["N", 0.673, 0.6718, 0.6117], ["N", 0.8405, 0.0048, 0.6125], ["N", 0.6703, 0.1701, 0.6117], ["N", 0.8368, 0.5065, 0.6127], ["N", 0.0058, 0.8396, 0.6133], ["N", 0.0043, 0.34, 0.6135], ["Ga", 0.1667, 0.6669, 0.5689], ["Ga", 0.3334, 0.9997, 0.5686], ["Ga", 0.1671, 0.1666, 0.5679], ["Ga", 0.3352, 0.5009, 0.5681], ["Ga", 0.5014, 0.8341, 0.5685], ["Ga", 0.5003, 0.3343, 0.5689], ["Ga", 0.6676, 0.6672, 0.5687], ["Ga", 0.8342, 0.0003, 0.5687], ["Ga", 0.667, 0.167, 0.5685], ["Ga", 0.834, 0.5012, 0.5691], ["Ga", 0.0005, 0.8339, 0.5692], ["Ga", 0.0004, 0.3347, 0.5691], ["N", 0.0, 0.5, 0.5542], ["N", 0.1667, 0.8333, 0.5542], ["N", 0.0, 0.0, 0.5542], ["N", 0.1667, 0.3333, 0.5542], ["N", 0.3333, 0.6667, 0.5542], ["N", 0.3333, 0.1667, 0.5542], ["N", 0.5, 0.5, 0.5542], ["N", 0.6667, 0.8333, 0.5542], ["N", 0.5, 0.0, 0.5542], ["N", 0.6667, 0.3333, 0.5542], ["N", 0.8333, 0.6667, 0.5542], ["N", 0.8333, 0.1667, 0.5542], ["Ga", 0.0, 0.5, 0.5105], ["Ga", 0.1667, 0.8333, 0.5105], ["Ga", 0.0, 0.0, 0.5105], ["Ga", 0.1667, 0.3333, 0.5105], ["Ga", 0.3333, 0.6667, 0.5105], ["Ga", 0.3333, 0.1667, 0.5105], ["Ga", 0.5, 0.5, 0.5105], ["Ga", 0.6667, 0.8333, 0.5105], ["Ga", 0.5, 0.0, 0.5105], ["Ga", 0.6667, 0.3333, 0.5105], ["Ga", 0.8333, 0.6667, 0.5105], ["Ga", 0.8333, 0.1667, 0.5105], ["N", 0.1667, 0.6667, 0.4962], ["N", 0.3333, 1.0, 0.4962], ["N", 0.1667, 0.1667, 0.4962], ["N", 0.3333, 0.5, 0.4962], ["N", 0.5, 0.8333, 0.4962], ["N", 0.5, 0.3333, 0.4962], ["N", 0.6667, 0.6667, 0.4962], ["N", 0.8333, 1.0, 0.4962], ["N", 0.6667, 0.1667, 0.4962], ["N", 0.8333, 0.5, 0.4962], ["N", 0.0, 0.8333, 0.4962], ["N", 1.0, 0.3333, 0.4962], ["Ga", 0.1667, 0.6667, 0.4525], ["Ga", 0.3333, 1.0, 0.4525], ["Ga", 0.1667, 0.1667, 0.4525], ["Ga", 0.3333, 0.5, 0.4525], ["Ga", 0.5, 0.8333, 0.4525], ["Ga", 0.5, 0.3333, 0.4525], ["Ga", 0.6667, 0.6667, 0.4525], ["Ga", 0.8333, 1.0, 0.4525], ["Ga", 0.6667, 0.1667, 0.4525], ["Ga", 0.8333, 0.5, 0.4525], ["Ga", 0.0, 0.8333, 0.4525], ["Ga", 1.0, 0.3333, 0.4525], ["N", 0.0, 0.5, 0.4383], ["N", 0.1667, 0.8333, 0.4383], ["N", 0.0, 0.0, 0.4383], ["N", 0.1667, 0.3333, 0.4383], ["N", 0.3333, 0.6667, 0.4383], ["N", 0.3333, 0.1667, 0.4383], ["N", 0.5, 0.5, 0.4383], ["N", 0.6667, 0.8333, 0.4383], ["N", 0.5, 0.0, 0.4383], ["N", 0.6667, 0.3333, 0.4383], ["N", 0.8333, 0.6667, 0.4383], ["N", 0.8333, 0.1667, 0.4383], ["Ga", 0.0, 0.5, 0.3946], ["Ga", 0.1667, 0.8333, 0.3946], ["Ga", 0.0, 0.0, 0.3946], ["Ga", 0.1667, 0.3333, 0.3946], ["Ga", 0.3333, 0.6667, 0.3946], ["Ga", 0.3333, 0.1667, 0.3946], ["Ga", 0.5, 0.5, 0.3946], ["Ga", 0.6667, 0.8333, 0.3946], ["Ga", 0.5, 0.0, 0.3946], ["Ga", 0.6667, 0.3333, 0.3946], ["Ga", 0.8333, 0.6667, 0.3946], ["Ga", 0.8333, 0.1667, 0.3946], ["N", 0.1667, 0.6667, 0.3803], ["N", 0.3333, 1.0, 0.3803], ["N", 0.1667, 0.1667, 0.3803], ["N", 0.3333, 0.5, 0.3803], ["N", 0.5, 0.8333, 0.3803], ["N", 0.5, 0.3333, 0.3803], ["N", 0.6667, 0.6667, 0.3803], ["N", 0.8333, 1.0, 0.3803], ["N", 0.6667, 0.1667, 0.3803], ["N", 0.8333, 0.5, 0.3803], ["N", 0.0, 0.8333, 0.3803], ["N", 1.0, 0.3333, 0.3803], ["H", 0.3333, 1.0, 0.3575], ["H", 0.1667, 0.1667, 0.3575], ["H", 0.3333, 0.5, 0.3575], ["H", 0.5, 0.8333, 0.3575], ["H", 0.6667, 0.6667, 0.3575], ["H", 0.6667, 0.1667, 0.3575], ["H", 0.8333, 0.5, 0.3575], ["H", 0.0, 0.8333, 0.3575], ["H", 1.0, 0.3333, 0.3575], ["Ga", 0.9959, 0.4965, 0.0008], ["Ga", 0.163, 0.8294, 0.0022], ["Ga", 0.0011, 0.0005, 0.0026], ["Ga", 0.1639, 0.3314, 0.9984], ["Ga", 0.329, 0.6632, 0.9999], ["Ga", 0.3309, 0.1612, 0.9998], ["Ga", 0.5001, 0.4957, 0.9991], ["Ga", 0.6571, 0.8229, 0.998], ["Ga", 0.4986, 0.9947, 0.9998], ["Ga", 0.6641, 0.3265, 0.9984], ["Ga", 0.8309, 0.6657, 0.0027], ["Ga", 0.8315, 0.1628, 0.001], ["N", 0.1632, 0.6634, 0.0152], ["N", 0.333, 0.9965, 0.0145], ["N", 0.1691, 0.1685, 0.0147], ["N", 0.333, 0.4967, 0.0129], ["N", 0.4966, 0.8292, 0.0142], ["N", 0.4984, 0.3286, 0.0136], ["N", 0.6618, 0.6623, 0.0148], ["N", 0.8266, 0.9913, 0.0134], ["N", 0.6638, 0.1617, 0.0142], ["N", 0.8273, 0.4953, 0.0139], ["N", 0.9985, 0.8321, 0.016], ["N", 0.9976, 0.3301, 0.0147], ["Ga", 0.1666, 0.6662, 0.0583], ["Ga", 0.3339, 0.0, 0.058], ["Ga", 0.1679, 0.168, 0.058], ["Ga", 0.3334, 0.4993, 0.0571], ["Ga", 0.4999, 0.8329, 0.0576], ["Ga", 0.5002, 0.3329, 0.0574], ["Ga", 0.6654, 0.6663, 0.058], ["Ga", 0.8315, 0.9982, 0.0576], ["Ga", 0.6661, 0.1662, 0.0578], ["Ga", 0.8322, 0.4987, 0.0578], ["Ga", 0.0001, 0.8333, 0.0589], ["Ga", 0.0002, 0.333, 0.0579], ["N", 0.0, 0.5, 0.0723], ["N", 0.1667, 0.8333, 0.0723], ["N", 0.0, 0.0, 0.0723], ["N", 0.1667, 0.3333, 0.0723], ["N", 0.3333, 0.6667, 0.0723], ["N", 0.3333, 0.1667, 0.0723], ["N", 0.5, 0.5, 0.0723], ["N", 0.6667, 0.8333, 0.0723], ["N", 0.5, 0.0, 0.0723], ["N", 0.6667, 0.3333, 0.0723], ["N", 0.8333, 0.6667, 0.0723], ["N", 0.8333, 0.1667, 0.0723], ["Ga", 0.0, 0.5, 0.116], ["Ga", 0.1667, 0.8333, 0.116], ["Ga", 0.0, 0.0, 0.116], ["Ga", 0.1667, 0.3333, 0.116], ["Ga", 0.3333, 0.6667, 0.116], ["Ga", 0.3333, 0.1667, 0.116], ["Ga", 0.5, 0.5, 0.116], ["Ga", 0.6667, 0.8333, 0.116], ["Ga", 0.5, 0.0, 0.116], ["Ga", 0.6667, 0.3333, 0.116], ["Ga", 0.8333, 0.6667, 0.116], ["Ga", 0.8333, 0.1667, 0.116], ["N", 0.1667, 0.6667, 0.1303], ["N", 0.3333, 1.0, 0.1303], ["N", 0.1667, 0.1667, 0.1303], ["N", 0.3333, 0.5, 0.1303], ["N", 0.5, 0.8333, 0.1303], ["N", 0.5, 0.3333, 0.1303], ["N", 0.6667, 0.6667, 0.1303], ["N", 0.8333, 1.0, 0.1303], ["N", 0.6667, 0.1667, 0.1303], ["N", 0.8333, 0.5, 0.1303], ["N", 0.0, 0.8333, 0.1303], ["N", 1.0, 0.3333, 0.1303], ["Ga", 0.1667, 0.6667, 0.174], ["Ga", 0.3333, 1.0, 0.174], ["Ga", 0.1667, 0.1667, 0.174], ["Ga", 0.3333, 0.5, 0.174], ["Ga", 0.5, 0.8333, 0.174], ["Ga", 0.5, 0.3333, 0.174], ["Ga", 0.6667, 0.6667, 0.174], ["Ga", 0.8333, 1.0, 0.174], ["Ga", 0.6667, 0.1667, 0.174], ["Ga", 0.8333, 0.5, 0.174], ["Ga", 0.0, 0.8333, 0.174], ["Ga", 1.0, 0.3333, 0.174], ["N", 0.0, 0.5, 0.1883], ["N", 0.1667, 0.8333, 0.1883], ["N", 0.0, 0.0, 0.1883], ["N", 0.1667, 0.3333, 0.1883], ["N", 0.3333, 0.6667, 0.1883], ["N", 0.3333, 0.1667, 0.1883], ["N", 0.5, 0.5, 0.1883], ["N", 0.6667, 0.8333, 0.1883], ["N", 0.5, 0.0, 0.1883], ["N", 0.6667, 0.3333, 0.1883], ["N", 0.8333, 0.6667, 0.1883], ["N", 0.8333, 0.1667, 0.1883], ["Ga", 0.0, 0.5, 0.232], ["Ga", 0.1667, 0.8333, 0.232], ["Ga", 0.0, 0.0, 0.232], ["Ga", 0.1667, 0.3333, 0.232], ["Ga", 0.3333, 0.6667, 0.232], ["Ga", 0.3333, 0.1667, 0.232], ["Ga", 0.5, 0.5, 0.232], ["Ga", 0.6667, 0.8333, 0.232], ["Ga", 0.5, 0.0, 0.232], ["Ga", 0.6667, 0.3333, 0.232], ["Ga", 0.8333, 0.6667, 0.232], ["Ga", 0.8333, 0.1667, 0.232], ["N", 0.1667, 0.6667, 0.2463], ["N", 0.3333, 1.0, 0.2463], ["N", 0.1667, 0.1667, 0.2463], ["N", 0.3333, 0.5, 0.2463], ["N", 0.5, 0.8333, 0.2463], ["N", 0.5, 0.3333, 0.2463], ["N", 0.6667, 0.6667, 0.2463], ["N", 0.8333, 1.0, 0.2463], ["N", 0.6667, 0.1667, 0.2463], ["N", 0.8333, 0.5, 0.2463], ["N", 0.0, 0.8333, 0.2463], ["N", 1.0, 0.3333, 0.2463], ["H", 0.3333, 1.0, 0.2691], ["H", 0.1667, 0.1667, 0.2691], ["H", 0.3333, 0.5, 0.2691], ["H", 0.5, 0.8333, 0.2691], ["H", 0.6667, 0.6667, 0.2691], ["H", 0.6667, 0.1667, 0.2691], ["H", 0.8333, 0.5, 0.2691], ["H", 0.0, 0.8333, 0.2691], ["H", 1.0, 0.3333, 0.2691], ["Zr", 0.3281, 0.9951, 0.6985], ["O", 0.0109, 0.7467, 0.7836], ["O", 0.0569, 0.808, 0.8482], ["O", 0.8203, 0.8559, 0.7221], ["Zr", 0.1931, 0.749, 0.8682], ["O", 0.5287, 0.4452, 0.7265], ["Zr", 0.6926, 0.8725, 0.7537], ["Zr", 0.6795, 0.6519, 0.9308], ["Zr", 0.1897, 0.4689, 0.814], ["O", 0.3284, 0.9326, 0.7771], ["O", 0.8381, 0.1304, 0.9041], ["O", 0.505, 0.1555, 0.7176], ["O", 0.0016, 0.5402, 0.6687], ["O", 0.6712, 0.3196, 0.6661], ["O", 0.1582, 0.9475, 0.9069], ["O", 0.8673, 0.9297, 0.9185], ["Zr", 0.6745, 0.1825, 0.6919], ["O", 0.7292, 0.7623, 0.7884], ["O", 0.9414, 0.1601, 0.7304], ["O", 0.6503, 0.2915, 0.9573], ["O", 0.6082, 0.7365, 0.9007], ["O", 0.6905, 0.8435, 0.6685], ["O", 0.7977, 0.3167, 0.7243], ["O", 0.6734, 0.9974, 0.7151], ["O", 0.16, 0.9321, 0.7241], ["O", 0.3605, 0.3152, 0.9023], ["Zr", 0.8646, 0.0281, 0.6966], ["O", 0.5152, 0.9199, 0.8228], ["Zr", 0.6762, 0.3995, 0.7423], ["O", 0.3462, 0.446, 0.8476], ["O", 0.2524, 0.1721, 0.8384], ["O", 0.806, 0.5783, 0.7203], ["O", 0.1393, 0.3259, 0.9578], ["Zr", 0.5898, 0.5935, 0.8133], ["Zr", 0.5338, 0.0326, 0.7863], ["O", 0.4158, 0.6475, 0.8113], ["Zr", 0.1835, 0.9854, 0.7675], ["O", 0.647, 0.4765, 0.9057], ["Zr", 0.5036, 0.818, 0.6896], ["O", 0.0271, 0.0251, 0.9618], ["O", 0.9985, 0.5092, 0.9605], ["Si", 0.4849, 0.7704, 0.836], ["O", 0.3365, 0.3882, 0.7957], ["Si", 0.0217, 0.6149, 0.7711], ["O", 0.6588, 0.2434, 0.7749], ["O", 0.8644, 0.7075, 0.9044], ["O", 0.7809, 0.3308, 0.8996], ["Si", 0.3573, 0.326, 0.8276], ["O", 0.6377, 0.4782, 0.7816], ["O", 0.5007, 0.8404, 0.7665], ["Zr", 0.875, 0.2491, 0.7599], ["Si", 0.1966, 0.1984, 0.6793], ["Zr", 0.824, 0.5299, 0.8818], ["O", 0.7612, 0.6039, 0.8355], ["Zr", 0.5164, 0.0296, 0.863], ["O", 0.3634, 0.677, 0.6647], ["Zr", 0.9954, 0.1595, 0.9333], ["O", 0.6052, 0.7701, 0.9577], ["O", 0.1596, 0.6182, 0.7863], ["O", 0.4137, 0.7889, 0.8664], ["O", 0.3104, 0.6632, 0.9593], ["O", 0.0525, 0.3628, 0.9064], ["Zr", 0.3065, 0.6986, 0.752], ["O", 0.5541, 0.5377, 0.6668], ["Zr", 0.1311, 0.0184, 0.8665], ["Zr", 0.76, 0.9301, 0.881], ["O", 0.498, 0.998, 0.6683], ["O", 0.8357, 0.7051, 0.9622], ["Zr", 0.9187, 0.8141, 0.8164], ["O", 0.079, 0.3268, 0.8485], ["O", 0.3188, 0.5619, 0.9083], ["O", 0.5514, 0.7154, 0.7219], ["O", 0.4925, 0.1384, 0.9083], ["O", 0.2159, 0.336, 0.6635], ["Zr", 0.4617, 0.7642, 0.9246], ["O", 0.7424, 0.0863, 0.8548], ["O", 0.3053, 0.1448, 0.6677], ["O", 0.5662, 0.1649, 0.8271], ["O", 0.5224, 0.3801, 0.8313], ["O", 0.0287, 0.5979, 0.8949], ["O", 0.155, 0.8511, 0.9611], ["O", 0.3153, 0.9693, 0.8618], ["O", 0.0822, 0.644, 0.7365], ["Zr", 0.4909, 0.3131, 0.9304], ["O", 0.038, 0.986, 0.7946], ["Zr", 0.1348, 0.5501, 0.93], ["O", 0.3233, 0.1841, 0.7656], ["Zr", 0.6919, 0.3691, 0.8128], ["O", 0.1706, 0.8383, 0.6693], ["O", 0.0336, 0.3342, 0.7874], ["Zr", 0.2331, 0.3755, 0.8862], ["O", 0.5305, 0.4848, 0.9576], ["O", 0.4945, 0.9801, 0.9572], ["O", 0.8217, 0.1514, 0.6674], ["O", 0.1738, 0.599, 0.8432], ["O", 0.8568, 0.7024, 0.6694], ["Zr", 0.3394, 0.3564, 0.746], ["Zr", 0.6772, 0.6452, 0.6984], ["O", 0.2157, 0.2254, 0.7145], ["Zr", 0.3266, 0.9738, 0.9342], ["O", 0.5848, 0.9653, 0.9036], ["Zr", 0.8969, 0.2774, 0.8691], ["O", 0.8255, 0.1523, 0.9596], ["O", 0.8378, 0.4068, 0.845], ["O", 0.6287, 0.77, 0.8435], ["O", 0.3466, 0.1485, 0.9581], ["O", 0.2804, 0.7844, 0.9136], ["O", 0.0386, 0.0631, 0.6691], ["O", 0.9209, 0.9399, 0.8539], ["O", 0.0978, 0.1539, 0.8941], ["Zr", 0.0043, 0.6775, 0.6944], ["O", 0.8767, 0.4681, 0.7759], ["Zr", 0.9929, 0.8559, 0.9359], ["Zr", 0.6866, 0.16, 0.9296], ["O", 0.3532, 0.8309, 0.7156], ["O", 0.2958, 0.5179, 0.7489], ["O", 0.7382, 0.0552, 0.7765]]}, "structure_after_r2scan": {"lattice_angstrom": [[9.567, 5.524, 0.0], [-9.567, 5.524, 0.0], [0.0, 0.0, 44.782]], "sites_fractional": [["Ga", 0.0021, 0.5066, 0.6286], ["Ga", 0.1699, 0.8348, 0.6271], ["Ga", 0.0077, 0.0081, 0.6261], ["Ga", 0.1745, 0.34, 0.6245], ["Ga", 0.3367, 0.6679, 0.6249], ["Ga", 0.3363, 0.1685, 0.6253], ["Ga", 0.5045, 0.5057, 0.6276], ["Ga", 0.6732, 0.8356, 0.6265], ["Ga", 0.5035, 0.0025, 0.6256], ["Ga", 0.6689, 0.3378, 0.6263], ["Ga", 0.8364, 0.6726, 0.6278], ["Ga", 0.8356, 0.17, 0.6263], ["N", 0.1691, 0.6691, 0.6123], ["N", 0.3361, 0.0015, 0.6124], ["N", 0.171, 0.1695, 0.6108], ["N", 0.3403, 0.5044, 0.6109], ["N", 0.5072, 0.8383, 0.6119], ["N", 0.501, 0.3364, 0.6127], ["N", 0.6722, 0.6711, 0.6118], ["N", 0.8394, 0.0043, 0.6126], ["N", 0.6693, 0.1694, 0.6118], ["N", 0.836, 0.5057, 0.6129], ["N", 0.0048, 0.8393, 0.6131], ["N", 0.0035, 0.3393, 0.6137], ["Ga", 0.1665, 0.6667, 0.5688], ["Ga", 0.3335, 0.9998, 0.5686], ["Ga", 0.167, 0.1666, 0.5679], ["Ga", 0.3351, 0.5008, 0.5681], ["Ga", 0.5014, 0.8342, 0.5685], ["Ga", 0.5002, 0.3343, 0.5689], ["Ga", 0.6675, 0.6671, 0.5687], ["Ga", 0.834, 0.0003, 0.5688], ["Ga", 0.6669, 0.167, 0.5685], ["Ga", 0.8339, 0.5012, 0.5692], ["Ga", 0.0003, 0.8339, 0.5691], ["Ga", 0.0003, 0.3348, 0.5692], ["N", 0.0, 0.5, 0.5542], ["N", 0.1667, 0.8333, 0.5542], ["N", 0.0, 0.0, 0.5542], ["N", 0.1667, 0.3333, 0.5542], ["N", 0.3333, 0.6667, 0.5542], ["N", 0.3333, 0.1667, 0.5542], ["N", 0.5, 0.5, 0.5542], ["N", 0.6667, 0.8333, 0.5542], ["N", 0.5, 0.0, 0.5542], ["N", 0.6667, 0.3333, 0.5542], ["N", 0.8333, 0.6667, 0.5542], ["N", 0.8333, 0.1667, 0.5542], ["Ga", 0.0, 0.5, 0.5105], ["Ga", 0.1667, 0.8333, 0.5105], ["Ga", 0.0, 0.0, 0.5105], ["Ga", 0.1667, 0.3333, 0.5105], ["Ga", 0.3333, 0.6667, 0.5105], ["Ga", 0.3333, 0.1667, 0.5105], ["Ga", 0.5, 0.5, 0.5105], ["Ga", 0.6667, 0.8333, 0.5105], ["Ga", 0.5, 0.0, 0.5105], ["Ga", 0.6667, 0.3333, 0.5105], ["Ga", 0.8333, 0.6667, 0.5105], ["Ga", 0.8333, 0.1667, 0.5105], ["N", 0.1667, 0.6667, 0.4962], ["N", 0.3333, 1.0, 0.4962], ["N", 0.1667, 0.1667, 0.4962], ["N", 0.3333, 0.5, 0.4962], ["N", 0.5, 0.8333, 0.4962], ["N", 0.5, 0.3333, 0.4962], ["N", 0.6667, 0.6667, 0.4962], ["N", 0.8333, 1.0, 0.4962], ["N", 0.6667, 0.1667, 0.4962], ["N", 0.8333, 0.5, 0.4962], ["N", 0.0, 0.8333, 0.4962], ["N", 1.0, 0.3333, 0.4962], ["Ga", 0.1667, 0.6667, 0.4525], ["Ga", 0.3333, 1.0, 0.4525], ["Ga", 0.1667, 0.1667, 0.4525], ["Ga", 0.3333, 0.5, 0.4525], ["Ga", 0.5, 0.8333, 0.4525], ["Ga", 0.5, 0.3333, 0.4525], ["Ga", 0.6667, 0.6667, 0.4525], ["Ga", 0.8333, 1.0, 0.4525], ["Ga", 0.6667, 0.1667, 0.4525], ["Ga", 0.8333, 0.5, 0.4525], ["Ga", 0.0, 0.8333, 0.4525], ["Ga", 1.0, 0.3333, 0.4525], ["N", 0.0, 0.5, 0.4383], ["N", 0.1667, 0.8333, 0.4383], ["N", 0.0, 0.0, 0.4383], ["N", 0.1667, 0.3333, 0.4383], ["N", 0.3333, 0.6667, 0.4383], ["N", 0.3333, 0.1667, 0.4383], ["N", 0.5, 0.5, 0.4383], ["N", 0.6667, 0.8333, 0.4383], ["N", 0.5, 0.0, 0.4383], ["N", 0.6667, 0.3333, 0.4383], ["N", 0.8333, 0.6667, 0.4383], ["N", 0.8333, 0.1667, 0.4383], ["Ga", 0.0, 0.5, 0.3946], ["Ga", 0.1667, 0.8333, 0.3946], ["Ga", 0.0, 0.0, 0.3946], ["Ga", 0.1667, 0.3333, 0.3946], ["Ga", 0.3333, 0.6667, 0.3946], ["Ga", 0.3333, 0.1667, 0.3946], ["Ga", 0.5, 0.5, 0.3946], ["Ga", 0.6667, 0.8333, 0.3946], ["Ga", 0.5, 0.0, 0.3946], ["Ga", 0.6667, 0.3333, 0.3946], ["Ga", 0.8333, 0.6667, 0.3946], ["Ga", 0.8333, 0.1667, 0.3946], ["N", 0.1667, 0.6667, 0.3803], ["N", 0.3333, 1.0, 0.3803], ["N", 0.1667, 0.1667, 0.3803], ["N", 0.3333, 0.5, 0.3803], ["N", 0.5, 0.8333, 0.3803], ["N", 0.5, 0.3333, 0.3803], ["N", 0.6667, 0.6667, 0.3803], ["N", 0.8333, 1.0, 0.3803], ["N", 0.6667, 0.1667, 0.3803], ["N", 0.8333, 0.5, 0.3803], ["N", 0.0, 0.8333, 0.3803], ["N", 1.0, 0.3333, 0.3803], ["H", 0.3333, 1.0, 0.3575], ["H", 0.1667, 0.1667, 0.3575], ["H", 0.3333, 0.5, 0.3575], ["H", 0.5, 0.8333, 0.3575], ["H", 0.6667, 0.6667, 0.3575], ["H", 0.6667, 0.1667, 0.3575], ["H", 0.8333, 0.5, 0.3575], ["H", 0.0, 0.8333, 0.3575], ["H", 1.0, 0.3333, 0.3575], ["Ga", 0.995, 0.4967, 0.0007], ["Ga", 0.1617, 0.8295, 0.002], ["Ga", 0.9998, 0.0005, 0.0027], ["Ga", 0.1625, 0.331, 0.9984], ["Ga", 0.3274, 0.6631, 0.9998], ["Ga", 0.3299, 0.1616, 0.9998], ["Ga", 0.499, 0.4959, 0.9991], ["Ga", 0.6555, 0.8228, 0.9981], ["Ga", 0.4971, 0.9945, 0.9995], ["Ga", 0.6628, 0.3265, 0.9984], ["Ga", 0.8296, 0.6657, 0.0027], ["Ga", 0.83, 0.163, 0.0011], ["N", 0.1622, 0.6637, 0.0151], ["N", 0.332, 0.9966, 0.0143], ["N", 0.1681, 0.1681, 0.0147], ["N", 0.3318, 0.4968, 0.0128], ["N", 0.4952, 0.8291, 0.0141], ["N", 0.4976, 0.3288, 0.0136], ["N", 0.6607, 0.6625, 0.0148], ["N", 0.8256, 0.9917, 0.0135], ["N", 0.6624, 0.1616, 0.0142], ["N", 0.8263, 0.4954, 0.0139], ["N", 0.9975, 0.8323, 0.0159], ["N", 0.9966, 0.3302, 0.0147], ["Ga", 0.1664, 0.6663, 0.0582], ["Ga", 0.3338, 0.0, 0.0579], ["Ga", 0.1679, 0.168, 0.058], ["Ga", 0.3332, 0.4993, 0.0571], ["Ga", 0.4996, 0.833, 0.0576], ["Ga", 0.5, 0.333, 0.0573], ["Ga", 0.6652, 0.6664, 0.058], ["Ga", 0.8313, 0.9982, 0.0576], ["Ga", 0.6658, 0.1661, 0.0578], ["Ga", 0.8321, 0.4987, 0.0578], ["Ga", 1.0, 0.8333, 0.0589], ["Ga", 0.0001, 0.333, 0.0579], ["N", 0.0, 0.5, 0.0723], ["N", 0.1667, 0.8333, 0.0723], ["N", 0.0, 0.0, 0.0723], ["N", 0.1667, 0.3333, 0.0723], ["N", 0.3333, 0.6667, 0.0723], ["N", 0.3333, 0.1667, 0.0723], ["N", 0.5, 0.5, 0.0723], ["N", 0.6667, 0.8333, 0.0723], ["N", 0.5, 0.0, 0.0723], ["N", 0.6667, 0.3333, 0.0723], ["N", 0.8333, 0.6667, 0.0723], ["N", 0.8333, 0.1667, 0.0723], ["Ga", 0.0, 0.5, 0.116], ["Ga", 0.1667, 0.8333, 0.116], ["Ga", 0.0, 0.0, 0.116], ["Ga", 0.1667, 0.3333, 0.116], ["Ga", 0.3333, 0.6667, 0.116], ["Ga", 0.3333, 0.1667, 0.116], ["Ga", 0.5, 0.5, 0.116], ["Ga", 0.6667, 0.8333, 0.116], ["Ga", 0.5, 0.0, 0.116], ["Ga", 0.6667, 0.3333, 0.116], ["Ga", 0.8333, 0.6667, 0.116], ["Ga", 0.8333, 0.1667, 0.116], ["N", 0.1667, 0.6667, 0.1303], ["N", 0.3333, 1.0, 0.1303], ["N", 0.1667, 0.1667, 0.1303], ["N", 0.3333, 0.5, 0.1303], ["N", 0.5, 0.8333, 0.1303], ["N", 0.5, 0.3333, 0.1303], ["N", 0.6667, 0.6667, 0.1303], ["N", 0.8333, 1.0, 0.1303], ["N", 0.6667, 0.1667, 0.1303], ["N", 0.8333, 0.5, 0.1303], ["N", 0.0, 0.8333, 0.1303], ["N", 1.0, 0.3333, 0.1303], ["Ga", 0.1667, 0.6667, 0.174], ["Ga", 0.3333, 1.0, 0.174], ["Ga", 0.1667, 0.1667, 0.174], ["Ga", 0.3333, 0.5, 0.174], ["Ga", 0.5, 0.8333, 0.174], ["Ga", 0.5, 0.3333, 0.174], ["Ga", 0.6667, 0.6667, 0.174], ["Ga", 0.8333, 1.0, 0.174], ["Ga", 0.6667, 0.1667, 0.174], ["Ga", 0.8333, 0.5, 0.174], ["Ga", 0.0, 0.8333, 0.174], ["Ga", 1.0, 0.3333, 0.174], ["N", 0.0, 0.5, 0.1883], ["N", 0.1667, 0.8333, 0.1883], ["N", 0.0, 0.0, 0.1883], ["N", 0.1667, 0.3333, 0.1883], ["N", 0.3333, 0.6667, 0.1883], ["N", 0.3333, 0.1667, 0.1883], ["N", 0.5, 0.5, 0.1883], ["N", 0.6667, 0.8333, 0.1883], ["N", 0.5, 0.0, 0.1883], ["N", 0.6667, 0.3333, 0.1883], ["N", 0.8333, 0.6667, 0.1883], ["N", 0.8333, 0.1667, 0.1883], ["Ga", 0.0, 0.5, 0.232], ["Ga", 0.1667, 0.8333, 0.232], ["Ga", 0.0, 0.0, 0.232], ["Ga", 0.1667, 0.3333, 0.232], ["Ga", 0.3333, 0.6667, 0.232], ["Ga", 0.3333, 0.1667, 0.232], ["Ga", 0.5, 0.5, 0.232], ["Ga", 0.6667, 0.8333, 0.232], ["Ga", 0.5, 0.0, 0.232], ["Ga", 0.6667, 0.3333, 0.232], ["Ga", 0.8333, 0.6667, 0.232], ["Ga", 0.8333, 0.1667, 0.232], ["N", 0.1667, 0.6667, 0.2463], ["N", 0.3333, 1.0, 0.2463], ["N", 0.1667, 0.1667, 0.2463], ["N", 0.3333, 0.5, 0.2463], ["N", 0.5, 0.8333, 0.2463], ["N", 0.5, 0.3333, 0.2463], ["N", 0.6667, 0.6667, 0.2463], ["N", 0.8333, 1.0, 0.2463], ["N", 0.6667, 0.1667, 0.2463], ["N", 0.8333, 0.5, 0.2463], ["N", 0.0, 0.8333, 0.2463], ["N", 1.0, 0.3333, 0.2463], ["H", 0.3333, 1.0, 0.2691], ["H", 0.1667, 0.1667, 0.2691], ["H", 0.3333, 0.5, 0.2691], ["H", 0.5, 0.8333, 0.2691], ["H", 0.6667, 0.6667, 0.2691], ["H", 0.6667, 0.1667, 0.2691], ["H", 0.8333, 0.5, 0.2691], ["H", 0.0, 0.8333, 0.2691], ["H", 1.0, 0.3333, 0.2691], ["Zr", 0.3214, 0.9894, 0.6982], ["O", 0.0043, 0.7445, 0.7838], ["O", 0.0517, 0.8091, 0.8481], ["O", 0.8185, 0.8598, 0.7226], ["Zr", 0.187, 0.7502, 0.868], ["O", 0.5252, 0.4426, 0.7272], ["Zr", 0.6876, 0.8714, 0.7539], ["Zr", 0.6765, 0.655, 0.9309], ["Zr", 0.1838, 0.4688, 0.8145], ["O", 0.3216, 0.9307, 0.777], ["O", 0.8327, 0.1291, 0.9043], ["O", 0.4957, 0.1426, 0.7178], ["O", 0.9987, 0.54, 0.6689], ["O", 0.6637, 0.3153, 0.6662], ["O", 0.1535, 0.9462, 0.9069], ["O", 0.8595, 0.9259, 0.9188], ["Zr", 0.6679, 0.1801, 0.6925], ["O", 0.7213, 0.7604, 0.7889], ["O", 0.9367, 0.1651, 0.7298], ["O", 0.6464, 0.2907, 0.9574], ["O", 0.6024, 0.7359, 0.9008], ["O", 0.6876, 0.841, 0.6686], ["O", 0.7904, 0.3167, 0.7245], ["O", 0.6688, 0.9954, 0.7147], ["O", 0.1525, 0.9262, 0.7237], ["O", 0.3556, 0.3136, 0.9024], ["Zr", 0.8623, 0.0297, 0.6968], ["O", 0.5111, 0.9202, 0.8222], ["Zr", 0.6785, 0.4077, 0.7432], ["O", 0.3423, 0.4449, 0.8478], ["O", 0.2432, 0.1706, 0.8379], ["O", 0.8046, 0.5835, 0.7204], ["O", 0.136, 0.3217, 0.958], ["Zr", 0.5832, 0.5915, 0.8142], ["Zr", 0.5277, 0.033, 0.7856], ["O", 0.4095, 0.6466, 0.8112], ["Zr", 0.1752, 0.9813, 0.7674], ["O", 0.6421, 0.4778, 0.9058], ["Zr", 0.5004, 0.8163, 0.6896], ["O", 0.0215, 0.0226, 0.9618], ["O", 0.9961, 0.5085, 0.9605], ["Si", 0.4789, 0.7708, 0.8356], ["O", 0.335, 0.3895, 0.7958], ["Si", 0.0177, 0.6147, 0.7712], ["O", 0.6528, 0.2448, 0.7749], ["O", 0.8598, 0.7072, 0.9046], ["O", 0.7755, 0.3304, 0.8999], ["Si", 0.3515, 0.3244, 0.8276], ["O", 0.6357, 0.4805, 0.7825], ["O", 0.4955, 0.8409, 0.7659], ["Zr", 0.8707, 0.2511, 0.7602], ["Si", 0.194, 0.1965, 0.6793], ["Zr", 0.8176, 0.5299, 0.8819], ["O", 0.754, 0.6034, 0.8368], ["Zr", 0.5106, 0.0282, 0.8625], ["O", 0.3635, 0.6751, 0.6645], ["Zr", 0.9903, 0.1583, 0.9338], ["O", 0.6024, 0.771, 0.9579], ["O", 0.155, 0.6165, 0.7861], ["O", 0.4068, 0.7898, 0.8657], ["O", 0.3067, 0.6636, 0.9593], ["O", 0.0477, 0.3624, 0.9068], ["Zr", 0.3012, 0.6961, 0.7519], ["O", 0.5516, 0.535, 0.6669], ["Zr", 0.1252, 0.0185, 0.8667], ["Zr", 0.7545, 0.9292, 0.881], ["O", 0.4939, 0.9943, 0.6681], ["O", 0.8328, 0.704, 0.9624], ["Zr", 0.9118, 0.8133, 0.8165], ["O", 0.075, 0.329, 0.8491], ["O", 0.3135, 0.5624, 0.9081], ["O", 0.55, 0.7149, 0.7218], ["O", 0.4889, 0.1391, 0.9085], ["O", 0.2142, 0.3345, 0.6636], ["Zr", 0.457, 0.7643, 0.9248], ["O", 0.7375, 0.0877, 0.855], ["O", 0.3018, 0.1419, 0.6676], ["O", 0.5589, 0.1622, 0.8265], ["O", 0.5159, 0.3762, 0.8316], ["O", 0.0239, 0.5977, 0.8947], ["O", 0.152, 0.8504, 0.9609], ["O", 0.3105, 0.9718, 0.862], ["O", 0.0767, 0.6422, 0.7366], ["Zr", 0.4882, 0.3147, 0.9304], ["O", 0.0307, 0.9838, 0.7946], ["Zr", 0.131, 0.5526, 0.9296], ["O", 0.3134, 0.18, 0.7657], ["Zr", 0.685, 0.3664, 0.8133], ["O", 0.1669, 0.8363, 0.6686], ["O", 0.0295, 0.3334, 0.7876], ["Zr", 0.2279, 0.3746, 0.8866], ["O", 0.528, 0.4857, 0.9577], ["O", 0.4907, 0.9794, 0.957], ["O", 0.8154, 0.1495, 0.6674], ["O", 0.1664, 0.6007, 0.8426], ["O", 0.8547, 0.7022, 0.6692], ["Zr", 0.3349, 0.3548, 0.7462], ["Zr", 0.6748, 0.6464, 0.698], ["O", 0.2118, 0.2214, 0.7145], ["Zr", 0.3234, 0.9755, 0.9338], ["O", 0.5787, 0.9644, 0.9032], ["Zr", 0.8916, 0.2776, 0.8696], ["O", 0.8216, 0.1525, 0.9598], ["O", 0.8305, 0.4045, 0.8452], ["O", 0.6218, 0.7702, 0.8439], ["O", 0.3439, 0.1488, 0.9582], ["O", 0.2763, 0.7848, 0.9135], ["O", 0.0348, 0.0627, 0.669], ["O", 0.9144, 0.9385, 0.854], ["O", 0.0914, 0.1527, 0.8943], ["Zr", 0.0026, 0.6788, 0.6945], ["O", 0.873, 0.4674, 0.7758], ["Zr", 0.9889, 0.8543, 0.9361], ["Zr", 0.6826, 0.1596, 0.9296], ["O", 0.3453, 0.8238, 0.7149], ["O", 0.2917, 0.5161, 0.7482], ["O", 0.7325, 0.056, 0.7758]]}, "definitions": "The barrier for holes is the channel's valence edge less the insulator's, and that for electrons is the insulator's conduction edge less the channel's. By our own rule, the glass's valence edge passes over one filled level for every 20 anions, which in oxides usually puts it 0.2 to 0.7 eV under the highest, and with nitrogen can put it further. Its conduction edge passes over up to as many empty levels that are spread over fewer than ten atoms.", "run_times": ["r²SCAN and HSE06 on the channel's crystal (4 atoms): 11 s on 16 vCPUs (Intel Xeon).", "melt, quench and vibrations of the glass with PET-MAD, 6 runs (99 atoms): 1,009 to 1,249 s each on 4 vCPUs (Intel Xeon).", "r²SCAN relaxation of the glass in the DFT code, 6 runs (99 atoms): 98 to 351 s each on 16 vCPUs (AMD EPYC, Intel Xeon).", "levels of the glass in the DFT code, once with HSE06 and twice with dielectric-dependent PBE0, 6 runs (99 atoms): 183 to 368 s each on 16 vCPUs (AMD EPYC).", "melt and quench of the insulator on the channel with PET-MAD, 10 runs (285 atoms): 648 to 1,609 s each on 16 vCPUs (AMD EPYC, Intel Xeon).", "r²SCAN relaxation of the stack in the DFT code, 10 runs (375 atoms): 331 to 1,126 s each on 16 vCPUs (AMD EPYC, Intel Xeon)."]}